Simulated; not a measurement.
{"formula": "Ba5Hf4S13", "space_group": "I4/mmm", "property": "band gap", "method": {"name": "HSE06, without phonons or spin–orbit coupling, but for the values that name the coupling", "program": "dft", "known_error": "In our tests on 150 semiconductors to which it gave 1 to 4 eV, HSE06 missed the measured gap by 0.3 eV on average, and was up to about 1 eV too narrow in ionic ones."}, "notes": ["The change that spin–orbit coupling makes to the gap is from HSE06 made self-consistent with it.", "Coordinates of k are in the reciprocal axes of the conventional cell."], "structure": {"cell": {"a": 4.965, "c": 45.407}, "sites": [["Ba", "2a", 0, 0, 0], ["Ba", "4e", 0, 0, 0.1072], ["Ba", "4e", 0, 0, 0.211], ["Hf", "4e", 0, 0, 0.3339], ["Hf", "4e", 0, 0, 0.4449], ["S", "2b", 0, 0, 0.5], ["S", "4e", 0, 0, 0.2792], ["S", "4e", 0, 0, 0.3903], ["S", "8g", 0, 0.5, 0.0546], ["S", "8g", 0, 0.5, 0.1632]], "relaxed_in": "r²SCAN+rVV10", "starting_structure": "a calculated one from the Materials Project"}, "values": {"band_gap_eV": 1.4, "gap_type": "indirect", "valence_top_at": "zone-boundary point k = (0.5, 0.5, 0)", "conduction_bottom_at": "Γ", "least_direct_gap_eV": 1.77, "least_direct_gap_at": "Γ", "band_gap_with_spin_orbit_eV": 1.38, "least_direct_gap_with_spin_orbit_eV": 1.67}, "ground_state": {"method": "r²SCAN+rVV10", "program": "dft", "energy_above_hull_meV_per_atom": 14, "band_gap_eV": 0.91, "band_gap_with_spin_orbit_eV": 0.89, "magnetic_order": "none"}, "run_times": {"this_property": ["HSE06 single point with band energies (22 atoms, 49 k-points, bands at 1 k-point): 65 s on 32 vCPUs (AMD EPYC).", "HSE06 single point with band energies (22 atoms, 25 k-points, bands at 1 k-point): 41 s on 16 vCPUs (AMD EPYC).", "HSE06+SOC single point with band energies (22 atoms, 25 k-points, bands at 1 k-point): 10 min on 8 vCPUs (AMD EPYC).", "Together these used 2.1 vCPU-hours."]}}